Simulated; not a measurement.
{"formula": "In7GaP8", "space_group": "F-43m", "property": "vacancy", "of": {"defect": "P vacancy", "site": ["P", "16e", 0.875, 0.875, 0.875], "charge": 0}, "method": {"name": "r²SCAN+rVV10 supercell, relaxed in a fixed cell", "program": "dft", "known_error": "In 25 pure metals the vacancy's energy was 0.3 eV from the measured one on average and up to 1.1 eV off, and five vacancies other than O's in compounds with a gap were 0.2 to 1.1 eV too low; no alloy or metallic compound was checked, and of magnetic compounds only two oxides, whose O vacancies were 0.3 and 0.9 eV too high."}, "notes": ["It is in a supercell of 64 atoms that repeats every 11.7 Å.", "In the compound the chemical potential of P is at most its element's, and wherever it is lower, the vacancy costs less by as much.", "Only the neutral defect was calculated, though in a crystal with a gap a charged one may cost less.", "An element's sites are numbered in the order in which the structure lists them."], "caution": "The crystal's structure or ground state is in some doubt; see the notes after the results.", "structure": {"cell": {"a": 11.661}, "sites": [["In", "4a", 0, 0, 0], ["In", "24g", 0.0004, 0.25, 0.25], ["Ga", "4b", 0.5, 0.5, 0.5], ["P", "16e", 0.3804, 0.3804, 0.3804], ["P", "16e", 0.875, 0.875, 0.875]], "relaxed_in": "r²SCAN+rVV10", "starting_structure": "an ordered model of a disordered alloy, made by putting other elements into a structure from the Materials Project or the Crystallography Open Database and relaxing it with the learned potential PET-OMat"}, "values": {"formation_energy_with_its_atom_put_in_its_element_eV": 2.91, "the_same_with_no_atom_moved_eV": 3.23, "element_as": "black P (space group Cmce; measured enthalpies start from red P or else from white P, which lies higher)", "change_of_net_moment_muB": 1.0}, "ground_state": {"method": "r²SCAN+rVV10", "program": "dft", "energy_above_hull_meV_per_atom": 14, "magnetic_order": "none"}, "notes_on_the_results": {"notes": ["Of the sites that DFT relaxed, the cheapest is P2.", "Relaxing moves the nearest atoms: 4 In by 0.27 to 0.46 Å inwards. The distances that shorten by 0.4 Å or more, to under 3.6 Å, are 3 In–In from 4.12 to 3.51 Å.", "The crystal's gap in r²SCAN+rVV10 is 1.02 eV, and the vacancy leaves 1.0 electrons in levels about 0.2 eV under the conduction band. In so small a cell, the vacancy's energy can lie 0.5 eV from a lone one's.", "A learned potential (PET-OMat) gave DFT its first guesses, and found no other low minimum by pushing the atoms around this vacancy. From the undistorted crystal, DFT reached the same energy. Also relaxed: P1, 0.28 eV higher (its largest move is Ga's 0.50 Å, its shortest new contact is In–In at 3.42 Å and its highest filled level lies about 0.9 eV above the valence band).", "The remaining notes are on the crystal's structure and ground state.", "At its size, the gap in r²SCAN+rVV10 is typically 20 to 40% too narrow, by our tests, and can be under half the real one."]}, "run_times": {"this_property": ["The learned potential PET-OMat, relaxations of a supercell with a vacancy (63 atoms, 2 defect positions): 32 s on 16 vCPUs (AMD EPYC).", "r²SCAN+rVV10 relaxation in a fixed cell, 9 runs (4 k-points): from 14 s (64 atoms, 4 steps) to 30 s (63 atoms, spin-polarised, 2 steps) on 16 vCPUs, summing to 3.2 min.", "r²SCAN+rVV10 single point, 11 runs (63 atoms, spin-polarised): from 15 s (4 k-points) to 64 s (3×3×3 k-mesh) on 16 vCPUs (AMD EPYC), summing to 4.1 min.", "r²SCAN+rVV10 single point, 2 runs (16 atoms): 8 s (16 k-points) and 11 s (108 k-points) on 4 vCPUs.", "Together these used 2.1 vCPU-hours.", "Its runs, timed or not, include those on the perfect crystal, but not any shared ones behind its element's energy."]}}